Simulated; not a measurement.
{"formula": "KAlAs2O7", "space_group": "P-1", "property": "surface energy and band edges", "of": {"face": "(0 0 1)", "termination": "half a plane of K, with O at 0.10 Å beneath it as cut"}, "method": {"name": "r²SCAN on a slab", "program": "dft"}, "notes": ["The cut leaves half of one plane on each side, and a face that ends in a whole plane can have very different values.", "The cut breaks 13.1 K–O (2.78 to 3.21 Å) and 5.2 Al–O (1.91 Å) bonds per nm², for the two new faces together.", "The slab is bare and stoichiometric. A learned potential (PET-OMat) chose its cut and starting positions, from which r²SCAN relaxed it, with its middle held.", "The remaining notes are on the crystal's structure and ground state.", "The gap in r²SCAN is typically 20 to 30% too narrow, by our tests."], "caution": "Some of these results are doubtful; see the notes after them.", "values": {"surface_energy_J_per_m2": null, "ionisation_energy_eV": null, "electron_affinity_eV": null}, "structure": {"cell": {"a": 6.21, "b": 6.3, "c": 8.142, "alpha": 96.43, "beta": 104.74, "gamma": 102.87}, "sites": [["K", "1a", 0, 0, 0], ["K", "1b", 0, 0, 0.5], ["Al", "2i", 0.3763, 0.692, 0.2259], ["As", "2i", 0.173, 0.4678, 0.8109], ["As", "2i", 0.4872, 0.2459, 0.3357], ["O", "2i", 0.0955, 0.6909, 0.2775], ["O", "2i", 0.2153, 0.6503, 0.9865], ["O", "2i", 0.2235, 0.6282, 0.6512], ["O", "2i", 0.3191, 0.3825, 0.2198], ["O", "2i", 0.3371, 0.2898, 0.8212], ["O", "2i", 0.4216, 0.9947, 0.2203], ["O", "2i", 0.4564, 0.2468, 0.5328]], "relaxed_in": "r²SCAN", "starting_structure": "a measured one from the Crystallography Open Database", "slab": {"atoms": 88, "thickness_A": 15.5, "surface_cell": {"a": 7.8, "b": 9.78, "gamma": 89.2}}}, "ground_state": {"method": "r²SCAN", "program": "dft", "energy_above_hull_meV_per_atom": 0, "magnetic_order": "none"}, "notes_on_the_results": {"notes": ["More than 3.5 Å below the face, neighbouring atoms move 0.6 Å against each other as the slab relaxes, so it may no longer be a piece of this crystal. So its figures are unreliable, and none is given as a value."], "on_the_method": {"known_error": "None applies, since it gives no value."}}, "run_times": {"this_property": ["The learned potential PET-OMat, first guess at the structure, which DFT may not use (22 atoms): 13 s on 4 vCPUs (AMD EPYC).", "The learned potential PET-OMat, screening and relaxations of candidate slabs, 3 runs (at most 128 atoms): from 4.0 min (1 face) to 20 min (15 faces) on 16 vCPUs (AMD EPYC), summing to 29 min.", "r²SCAN relaxation in a fixed cell, 5 runs (6 k-points, cell with vacuum): from 28 s (44 atoms, 5 steps) to 63 s (110 atoms, 7 steps) on 16 vCPUs, summing to 4.1 min.", "r²SCAN single point, 9 runs: from 5 s (22 atoms, 48 k-points) to 42 s (110 atoms, 9 k-points, cell with vacuum) on 16 vCPUs (AMD EPYC), summing to 3.9 min.", "r²SCAN single point, 2 runs: 15 s (22 atoms, 45 k-points) and 28 s (44 atoms, 4 k-points, cell with vacuum) on 4 vCPUs (AMD EPYC).", "r²SCAN single point with band energies, 2 runs (bands at 20 k-points, cell with vacuum): 81 s (66 atoms, 12 k-points) and 1.7 min (110 atoms, 9 k-points) on 16 vCPUs (AMD EPYC).", "r²SCAN single point with band energies, 2 runs (22 atoms, bands at 1 k-point): 9 s (18 k-points) and 12 s (30 k-points) on 4 vCPUs (AMD EPYC).", "HSE06 single point, 3 runs: from 11 s (22 atoms, 18 k-points) to 91 s (66 atoms, 4 k-points, cell with vacuum) on 16 vCPUs (AMD EPYC), summing to 2.3 min.", "Together these used 11 vCPU-hours.", "These runs were for 3 cuts of its faces together."]}}